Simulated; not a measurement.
{"formula": "Ba3Pt2Sn4", "space_group": "C2/m", "property": "electric field gradients and quadrupole couplings", "method": {"name": "r²SCAN", "program": "dft", "known_error": "These runs use's own PAW data, which differ from the ground state's."}, "notes": ["The gradients are for atoms at rest. Vzz is the tensor's principal value of largest size. A coupling is the size of eQVzz/h, for the isotope's tabulated quadrupole moment Q (Stone, IAEA, INDC(NDS)-0833, 2021). A site's number counts its element's sites in the structure's order.", "Spin–orbit coupling is left out, which can move the gradients at and beside Pt and Sn. In our tests it moved some heavy elements' by next to nothing, and Bi's in Bi₂Se₃ by over half.", "At Ba1, Ba2, Sn1 and Sn2, a coarser mesh of k-points may change the gradient by up to a quarter, or by 0.04 × 10²¹ V/m² where it is small.", "We haven't compared a gradient at Pt with measurement, so the known error doesn't cover it."], "caution": "Some of these results are doubtful; see the notes after them.", "structure": {"cell": {"a": 12.566, "b": 4.759, "c": 9.801, "beta": 108.27}, "sites": [["Ba", "2a", 0, 0, 0], ["Ba", "4i", 0.4005, 0, 0.3153], ["Pt", "4i", 0.3168, 0, 0.6787], ["Sn", "4i", 0.1469, 0, 0.4226], ["Sn", "4i", 0.2809, 0, 0.9292]], "relaxed_in": "r²SCAN", "starting_structure": "a calculated one from the Alexandria database"}, "values": {"sites": {"Ba1": {"Vzz_1e21_V_per_m2": 8.25, "asymmetry": 0.22, "isotope": "137Ba", "quadrupole_coupling_size_MHz": 47.1, "highest_NQR_line_MHz": 23.7}, "Ba2": {"Vzz_1e21_V_per_m2": 8.15, "asymmetry": 0.67, "isotope": "137Ba", "quadrupole_coupling_size_MHz": 46.5, "highest_NQR_line_MHz": 24.9}, "Pt": {"Vzz_1e21_V_per_m2": 11.6, "asymmetry": 0.14, "Vzz_axis": "at 85° to its shortest bond (to Sn)"}, "Sn1": {"Vzz_1e21_V_per_m2": 10.6, "asymmetry": 0.66}, "Sn2": {"Vzz_1e21_V_per_m2": -16.4, "asymmetry": 0.98}}}, "ground_state": {"method": "r²SCAN", "program": "dft", "energy_above_hull_meV_per_atom": 45, "magnetic_order": "none"}, "notes_on_the_results": {"notes": ["By Löwdin's projections in the DFT code, Pt's d orbitals hold 9.09 electrons, and dxy + dx²−y² − (dxz + dyz)/2 − dz² is −0.06, with z along the axis of Vzz. These counts move charge from anions to cations, so they compare only between sites with like neighbours, and to about 0.03 electron. A positive imbalance makes Vzz more positive, but uneven p orbitals, which aren't counted, often outweigh it.", "The gradient at Pt is what is left of large parts that cancel.", "Where the asymmetry is near 1, Vzz's sign and axis say little."]}, "run_times": {"this_property": ["r²SCAN single point with electric field gradients (9 atoms, 1,512 k-points): 92 s on 16 vCPUs (Intel Xeon).", "r²SCAN single point with electric field gradients on a coarser k-mesh as a check (9 atoms, 768 k-points): 76 s on 4 vCPUs (Intel Xeon).", "r²SCAN single point (9 atoms, 384 k-points): 20 s on 16 vCPUs (AMD EPYC).", "Together these used 35 vCPU-minutes."]}}